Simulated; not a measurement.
{"fragment": "Al(CH3)I2", "formula": "AlCH3I2", "face": "η₂-CuAl(001)", "about": "Part of a network of reactions for the thermal atomic layer deposition of CuAl on itself. The slab was cut from the crystal at rev-vdW-DF2's lattice (a = 12.064, b = 4.085, c = 6.914 Å), and is 11.3 Å thick, with its lowest 70% of atoms held and Al and Cu outermost. That cell is monoclinic, with β = 124.9°. In rev-vdW-DF2 it had the lowest surface energy of 43 endings of 6 low-index faces that aren't polar, each in its smallest cell, at chemical potentials midway between those of the film's equilibria with its two neighbouring solids. In rev-vdW-DF2's tests of this slab with Cl, CO and an adatom, a finer k-mesh than the energies' moved an energy of adsorption by up to 0.02 eV (1.6%), a wider cell (where the site was the same) by 0.01 eV (1.1%), and more held layers by 0.05 eV (3.6%), where the percentages are of those energies' mean size. The film is taken to be this form of the crystal, though it may grow in another, or be amorphous.", "method": "Plane-wave PAW DFT. rev-vdW-DF2 made the structures and vibrations, from starts that learned potentials proposed, and r²SCAN+rVV10, optB88-vdW and RPBE are single points on those structures. optB88-vdW is close kin to rev-vdW-DF2, so their agreement shows little, and RPBE has no dispersion, so it binds large fragments too weakly. A star marks what is adsorbed. Each fragment is alone in its cell on a clean face, where a film that grows is crowded and rough. Energies are electronic, with no zero-point energy unless they say so. The slab is Al60Cu55, with its lowest 80 atoms held, in a cell of 1.23 nm² by 30 Å, with a dipole correction. Its k-mesh is 2×2 shifted for structures and 3×3 shifted for energies, which are extrapolated from a Gaussian smearing of 0.2 eV. Each energy had a search for lower electronic states. rev-vdW-DF2's also tested for a magnet, and the other methods have spin only where it found one. Free molecules and solids were relaxed in rev-vdW-DF2 too, in cells and meshes of their own, and each method has one cutoff for them and the slab. Atoms count as bonded within 1.22 times the sum of their covalent radii plus 0.1 Å, and hollows of different stacking aren't told apart. Wavenumbers are with the slab held still, so by the reduced mass the stretch of a bond to one of its atoms is too low, by up to about half where that atom is much the lighter.", "search": "The learned potential PET-MAD relaxed 112 starts, which were made by docking it at random sites. It then tried 64 changes to the lowest. Another learned potential relaxed 144 more starts. DFT relaxed 5 of the proposed structures.", "known_errors": ["Against 9 binding energies of H, O and small molecules on Ru, Rh and Ir, derived from measurements, the mean absolute error was 0.33 eV (29% of the mean size) in rev-vdW-DF2, 0.49 (43%) in r²SCAN+rVV10, 0.33 (29%) in optB88-vdW and 0.29 (25%) in RPBE. In rev-vdW-DF2, all of them were too strong. RPBE's error is mostly that of NH₃ and two alkanes, which it binds too weakly or not at all. In rev-vdW-DF2, 7 differences between them of over 0.2 eV (0.61 on average) were 25% off, and 100% had the right sign. So rev-vdW-DF2 missed our pass mark (0.2 eV and 25%, with differences under 50% off and 85% right in sign). Trends between faces are barely tested. No measured case had a halogen, a precursor or a large ligand, or was on Mo or a compound.", "In all 26 whole reactions that were checked against tabulated enthalpies (of metal halides, carbonyls and RuO₄), all four methods put the way from the gaseous precursor to the film too far uphill, by a mean 1.6 to 1.9 eV a molecule (47% to 57% of the mean size). Their spread doesn't show this error, and how it's shared among the steps is unknown.", "A random 75 early fragments were searched again, about three times as hard and from another seed. In rev-vdW-DF2 that found a state over 0.1 eV lower (3% of a mean formation energy) in 6 of them, by at most 0.8 eV. The larger ones among them had had about 50 to 65 starts on PET-MAD, where later ones have 112."], "first_starts_that_became_something_else_on_PET-MAD": {"Al(CH3)I* + I*": 11, "AlI2* + CH3*": 1, "Al(CH3)* + 2 I*": 1}, "adsorption_energy_eV": {"reaction": "Al(CH3)I2(g) → Al(CH3)I2*", "rev-vdW-DF2": -2.28, "r²SCAN+rVV10": -2.39, "optB88-vdW": -2.37, "RPBE": -1.29, "range": "1.10 eV, 53% of their mean size (0.11 eV without RPBE)", "signs": "agree"}, "formation_energy_eV": {"reaction": "Al(solid) + CH4(g) + 2 HI(g) → Al(CH3)I2* + 1.5 H2(g)", "rev-vdW-DF2": -3.58, "r²SCAN+rVV10": -3.71, "optB88-vdW": -3.88, "RPBE": -2.52, "range": "1.36 eV, 40% of their mean size (0.30 eV without RPBE)", "signs": "agree"}, "desorption": {"about": "Whole, by detailed balance with an ideal gas, assuming that every collision sticks with no barrier, on 15 sites a nm². It may react sooner. The adsorbate's atoms vibrate harmonically on a rigid slab, with imaginary modes and those under 50 cm⁻¹ raised to that, which understates the entropy of what is loosely bound.", "°C": [200, 300, 400], "rev-vdW-DF2_zero_point_change_on_adsorbing_eV": 0.01, "free_energy_of_adsorption_at_10_Pa_eV": {"rev-vdW-DF2": [-0.91, -0.63, -0.36], "r²SCAN+rVV10": [-1.01, -0.73, -0.46], "optB88-vdW": [-0.99, -0.72, -0.44], "RPBE": [0.09, 0.37, 0.64]}, "log10_rate_constant_per_s": {"rev-vdW-DF2": [-6.0, -1.9, 0.9], "r²SCAN+rVV10": [-7.1, -2.8, 0.1], "optB88-vdW": [-6.9, -2.7, 0.3], "RPBE": [4.6, 6.8, 8.4], "range": [11.7, 9.6, 8.3], "range_without_RPBE": [1.1, 0.9, 0.8]}}, "in_rev-vdW-DF2": {"bonded": "Al to 1 Cu; I to 1 Al (×2)", "bonds_to_the_slab_Å": {"Al1–Cu(s)": [2.38], "I6–Al(s)": [2.75], "I7–Al(s)": [2.75]}, "own_bonds_Å": {"Al1–C2": 1.96, "C2–H3": 1.1, "C2–H4": 1.1, "C2–H5": 1.1, "Al1–I6": 2.77, "Al1–I7": 2.77}, "bader_charge_e": -0.32, "bader_charges_e": {"Al1": 1.88, "C2": -0.71, "H3": -0.0, "H4": 0.01, "H5": -0.0, "I6": -0.75, "I7": -0.75}, "work_function_eV": {"clean": 4.09, "with_it": 4.35}, "d_band_centre_of_the_bonded_atoms_when_clean_eV": -3.45, "largest_move_of_a_slab_atom_Å": 0.32, "wavenumbers_cm-1": "23 32 37 62 85 89 98 104 126 166 201 239 614 644 648 1166 1393 1395 2927 3003 3017", "poses_and_their_eV_above_it_on_the_structures_mesh": [["Al to 1 Cu; I to 1 Al (×2)", 0.0], ["Al to 1 Al and 1 Cu; I to 1 Al (×2)", 0.05], ["Al to 2 Al and 1 Cu; I to 1 Al (×2)", 0.06], ["Al to 1 Al; I to 1 Al (×2)", 0.06], ["Al to 1 Al and 1 Cu; I to 1 Al (×2)", 0.31]], "structure_Å": "Al1 0.00 0.00 2.33; C2 0.63 1.08 3.85; H3 0.20 2.09 3.81; H4 0.37 0.62 4.81; H5 1.73 1.18 3.81; I6 -2.69 -0.48 2.77; I7 0.88 -2.59 2.77; Cu(s) 0.18 0.30 -0.02; Al(s) -2.32 0.06 0.09; Al(s) 1.17 -2.01 0.09"}, "run_times": ["a search for a fragment's poses with the learned potential PET-MAD (122 atoms): 775 s on 16 vCPUs (AMD EPYC).", "relaxations with a learned potential, and not DFT (122 atoms): 25 s on one shared H100.", "rev-vdW-DF2 relaxation of a slab, 6 runs (115 to 122 atoms): 82 to 301 s each on 16 vCPUs (AMD EPYC, Intel Xeon).", "rev-vdW-DF2 single point on a slab, with a search for lower electronic states, 4 runs (115 to 122 atoms): 36 to 878 s each on 16 vCPUs (AMD EPYC, Intel Xeon).", "r²SCAN+rVV10 single point on a slab, with a search for lower electronic states, 2 runs (115 to 122 atoms): 228 to 347 s each on 16 vCPUs (AMD EPYC).", "optB88-vdW single point on a slab, with a search for lower electronic states, 2 runs (115 to 122 atoms): 81 to 135 s each on 16 vCPUs (AMD EPYC, Intel Xeon).", "RPBE single point on a slab, with a search for lower electronic states, 2 runs (115 to 122 atoms): 71 to 85 s each on 16 vCPUs (AMD EPYC).", "rev-vdW-DF2 force constants of an adsorbate by finite differences in the DFT code, 2 runs (122 atoms): 576 to 707 s each on 16 vCPUs (AMD EPYC)."]}